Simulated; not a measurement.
{"formula": "C6H12CoN8O8", "space_group": "P-1", "property": "electric field gradients and quadrupole couplings", "method": {"name": "r²SCAN+rVV10", "program": "dft", "known_error": "In our tests on 74 crystals, none a known magnet or with a U, 83 quadrupole couplings lay typically 10% from the measured ones, but small ones can be far off, and in four salts with nearly degenerate d orbitals Fe's Mössbauer splittings were mostly 1.6 to 3 times too large."}, "notes": ["The gradients are for atoms at rest. Vzz is the tensor's principal value of largest size. A coupling is the size of eQVzz/h, for the isotope's tabulated quadrupole moment Q (Stone, IAEA, INDC(NDS)-0833, 2021). A site's number counts its element's sites in the structure's order.", "The gradients are those of the magnetic state, whose order, uneven filling of the orbitals or slight distortion can give a site a gradient or an asymmetry that the structure's symmetry forbids. Where it makes a site's atoms differ, the largest is given. An NQR line leaves out the hyperfine field of that order, which would split it.", "Our tests had no ²H, and no ¹⁴N in a molecule. Where water or a CH₃, NH₃ or NH₄ group turns, a measured coupling is an average, and can be far smaller.", "The remaining notes are on the crystal's structure and ground state.", "Without a U, the gap in r²SCAN+rVV10 of a compound with moments on an open d shell can be several times too narrow.", "r²SCAN+rVV10 can choose the wrong magnetic order, or give one to a crystal that really has none."], "caution": "Some of these results are doubtful; see the notes after them.", "structure": {"cell": {"a": 6.598, "b": 7.004, "c": 8.261, "alpha": 108.37, "beta": 89.71, "gamma": 106.28}, "sites": [["Co", "1a", 0, 0, 0], ["C", "2i", 0.128, 0.6764, 0.11], ["C", "2i", 0.1291, 0.4805, 0.1137], ["C", "2i", 0.13, 0.1963, 0.403], ["O", "2i", 0.3028, 0.5833, 0.5344], ["O", "2i", 0.3206, 0.0825, 0.997], ["O", "2i", 0.3865, 0.5402, 0.7735], ["O", "2i", 0.4424, 0.0219, 0.6878], ["N", "2i", 0.0008, 0.3041, 0.0039], ["N", "2i", 0.0475, 0.1176, 0.2641], ["N", "2i", 0.2146, 0.2602, 0.561], ["N", "2i", 0.3045, 0.4704, 0.6246], ["H", "2i", 0.234, 0.8184, 0.1985], ["H", "2i", 0.2339, 0.4662, 0.2067], ["H", "2i", 0.3585, 0.0873, 0.6378], ["H", "2i", 0.3775, 0.0628, 0.8826], ["H", "2i", 0.3882, 0.8707, 0.6288], ["H", "2i", 0.4216, 0.1989, 0.082]], "relaxed_in": "r²SCAN+rVV10", "starting_structure": "a measured one from the Crystallography Open Database"}, "values": {"sites": {"Co": {"Vzz_1e21_V_per_m2": -14.8, "asymmetry": 0.35, "Vzz_axis": "at 90° to its shortest bond (to O)", "isotope": "59Co", "quadrupole_coupling_size_MHz": 150, "highest_NQR_line_MHz": 31.8}, "C1": {"Vzz_1e21_V_per_m2": 3.31, "asymmetry": 0.86}, "C2": {"Vzz_1e21_V_per_m2": 3.13, "asymmetry": 0.81}, "C3": {"Vzz_1e21_V_per_m2": -2.79, "asymmetry": 0.01}, "O1": {"Vzz_1e21_V_per_m2": 21.3, "asymmetry": 0.84, "isotope": "17O", "quadrupole_coupling_size_MHz": 13.2, "highest_NQR_line_MHz": 3.58}, "O2": {"Vzz_1e21_V_per_m2": -13.7, "asymmetry": 0.7, "isotope": "17O", "quadrupole_coupling_size_MHz": 8.5, "highest_NQR_line_MHz": 2.36}, "O3": {"Vzz_1e21_V_per_m2": 20.9, "asymmetry": 0.96, "isotope": "17O", "quadrupole_coupling_size_MHz": 12.9, "highest_NQR_line_MHz": 3.44}, "O4": {"Vzz_1e21_V_per_m2": -13.4, "asymmetry": 0.85, "isotope": "17O", "quadrupole_coupling_size_MHz": 8.3, "highest_NQR_line_MHz": 2.25}, "N1": {"Vzz_1e21_V_per_m2": -7.86, "asymmetry": 0.46, "isotope": "14N", "quadrupole_coupling_size_MHz": 3.89, "highest_NQR_line_MHz": 3.36}, "N2": {"Vzz_1e21_V_per_m2": -3.65, "asymmetry": 0.78, "isotope": "14N", "quadrupole_coupling_size_MHz": 1.81, "highest_NQR_line_MHz": 1.71}, "N3": {"Vzz_1e21_V_per_m2": 10.3, "asymmetry": 0.11, "isotope": "14N", "quadrupole_coupling_size_MHz": 5.1, "highest_NQR_line_MHz": 3.97}, "N4": {"Vzz_1e21_V_per_m2": 0.89, "asymmetry": 0.94, "isotope": "14N", "quadrupole_coupling_size_MHz": 0.44, "highest_NQR_line_MHz": 0.433}, "H1": {"Vzz_1e21_V_per_m2": 2.7, "asymmetry": 0.07, "isotope": "2H", "quadrupole_coupling_size_MHz": 0.186, "highest_NQR_line_MHz": 0.143}, "H2": {"Vzz_1e21_V_per_m2": 2.78, "asymmetry": 0.08, "isotope": "2H", "quadrupole_coupling_size_MHz": 0.192, "highest_NQR_line_MHz": 0.148}, "H3": {"Vzz_1e21_V_per_m2": 3.72, "asymmetry": 0.12, "isotope": "2H", "quadrupole_coupling_size_MHz": 0.257, "highest_NQR_line_MHz": 0.2}, "H4": {"Vzz_1e21_V_per_m2": 2.68, "asymmetry": 0.16, "isotope": "2H", "quadrupole_coupling_size_MHz": 0.185, "highest_NQR_line_MHz": 0.146}, "H5": {"Vzz_1e21_V_per_m2": 3.67, "asymmetry": 0.12, "isotope": "2H", "quadrupole_coupling_size_MHz": 0.254, "highest_NQR_line_MHz": 0.198}, "H6": {"Vzz_1e21_V_per_m2": 3.9, "asymmetry": 0.11, "isotope": "2H", "quadrupole_coupling_size_MHz": 0.269, "highest_NQR_line_MHz": 0.209}}}, "ground_state": {"method": "r²SCAN+rVV10", "program": "dft", "energy_above_hull_meV_per_atom": 386, "magnetic_order": "antiferromagnetic"}, "notes_on_the_results": {"notes": ["By Löwdin's projections, Co's d orbitals hold 7.23 electrons, and dxy + dx²−y² − (dxz + dyz)/2 − dz² is −0.57, with z along the axis of Vzz. These counts move charge from anions to cations, so they compare only between sites with like neighbours, and to about 0.03 electron. A positive imbalance makes Vzz more positive, but uneven p orbitals, which aren't counted, often outweigh it.", "Where the asymmetry is near 1, Vzz's sign and axis say little.", "The remaining notes are on the crystal's structure and ground state.", "Its volume ends 6% smaller than in the measured structure from which it began. The calculation leaves out thermal and zero-point expansion."]}, "run_times": {"this_property": ["r²SCAN+rVV10 single point with electric field gradients (70 atoms, 72 k-points, spin-polarised): 3.1 min on 16 vCPUs (AMD EPYC).", "r²SCAN+rVV10 single point (70 atoms, 72 k-points, spin-polarised): 3.6 min on 16 vCPUs (AMD EPYC).", "Together these used 1.8 vCPU-hours."]}}